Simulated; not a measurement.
{"formula": "C8H11Cl3CuN4O3", "space_group": "P-1", "property": "band gap", "method": {"name": "HSE06, without phonons or spin–orbit coupling", "program": "dft", "known_error": "In our tests on nine magnetic oxides of copper, HSE06's gap was always wider than the measured one, by 1.4 eV on average."}, "notes": ["The least direct gap is taken within one spin.", "Excitations within a partly filled d shell can absorb light far below this gap.", "Coordinates of k are in the reciprocal axes of the conventional cell.", "The remaining notes are on the crystal's structure and ground state.", "r²SCAN binds monovalent Cu in halides too weakly against divalent Cu and the metal, by 0.3 to 0.5 eV for each Cu atom in our tests against measurement. So it makes the real CuCl, CuBr and CuI unstable, and halides with less Cu too stable.", "r²SCAN+rVV10 can choose the wrong magnetic order, or give one to a crystal that really has none."], "caution": "The crystal's structure or ground state is in some doubt; see the notes after the results.", "values": {"band_gap_eV": 3.13, "gap_type": "between opposite spins", "valence_top_at": "zone-boundary point k = (0, 0.5, −0.5)", "conduction_bottom_at": "zone-boundary point k = (0.5, 0, −0.5)", "least_direct_gap_eV": 3.21, "least_direct_gap_at": "zone-boundary point k = (0, 0, 0.5)", "sizes_of_the_largest_moments_within_atomic_spheres_μB": {"Cu": 0.68}}, "structure": {"cell": {"a": 7.411, "b": 8.616, "c": 10.563, "alpha": 95.98, "beta": 100.21, "gamma": 101.67}, "sites": [["Cu", "2i", 0.0743, 0.4496, 0.3495], ["C", "2i", 0.1028, 0.1289, 0.3646], ["C", "2i", 0.3063, 0.032, 0.5262], ["C", "2i", 0.3124, 0.1415, 0.9306], ["C", "2i", 0.3299, 0.3083, 0.5263], ["C", "2i", 0.3981, 0.1852, 0.5798], ["C", "2i", 0.4114, 0.6808, 0.9489], ["C", "2i", 0.4303, 0.1066, 0.15], ["C", "2i", 0.4554, 0.274, 0.937], ["O", "2i", 0.0202, 0.8991, 0.7345], ["O", "2i", 0.0707, 0.7717, 0.0112], ["O", "2i", 0.4181, 0.0364, 0.2431], ["N", "2i", 0.163, 0.0067, 0.4236], ["N", "2i", 0.1871, 0.2821, 0.4259], ["N", "2i", 0.304, 0.0615, 0.0321], ["N", "2i", 0.4252, 0.7628, 0.8494], ["H", "2i", 0.0293, 0.2862, 0.061], ["H", "2i", 0.0487, 0.7208, 0.0869], ["H", "2i", 0.0998, 0.892, 0.3796], ["H", "2i", 0.1995, 0.9571, 0.025], ["H", "2i", 0.2028, 0.0928, 0.8449], ["H", "2i", 0.293, 0.5791, 0.9334], ["H", "2i", 0.3411, 0.9267, 0.5624], ["H", "2i", 0.333, 0.724, 0.761], ["H", "2i", 0.3903, 0.4324, 0.5679], ["H", "2i", 0.465, 0.3391, 0.8558], ["H", "2i", 0.5162, 0.2094, 0.6608], ["Cl", "2i", 0.0639, 0.3643, 0.7427], ["Cl", "2i", 0.1976, 0.6463, 0.5641], ["Cl", "2i", 0.2677, 0.4534, 0.2035]], "relaxed_in": "r²SCAN+rVV10", "starting_structure": "a measured one from the Crystallography Open Database"}, "ground_state": {"method": "r²SCAN+rVV10", "program": "dft", "energy_above_hull_meV_per_atom": 175, "band_gap_eV": 1.39, "magnetic_order": "ferromagnetic", "kind_of_order_is_decided_in_this_method": false}, "notes_on_the_results": {"notes": ["The valence top is in the majority spin, and the conduction bottom in the other.", "The remaining notes are on the crystal's structure and ground state.", "The magnetic order is undecided, since the lowest states are too close to rank with confidence."]}, "run_times": {"this_property": ["HSE06 single point with band energies (60 atoms, 12 k-points, bands at 7 k-points, spin-polarised): 89 s on 32 vCPUs (Intel Xeon)."]}}